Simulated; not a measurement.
{"formula": "Si5O(PO4)6", "space_group": "R-3", "property": "point defect", "of": {"defect": "Nb on Si's site", "site": ["Si", "6c", 0, 0, 0.1799]}, "method": {"name": "DD-RSH-CAM supercell at one k-point, with the atoms held where r²SCAN left them after a search in PBEsol, and corrected for its size", "program": "VASP 6.6.1, with our DFT code for the band gap and the permittivities, and pydefect 0.10.1 for the correction", "known_error": "Seventeen donors' levels were 0.19 eV from measured ones on average, but the six deeper than 0.1 eV were 0.4 off and the worst 1.7."}, "notes": ["Where Nb has a partly filled d or f shell, its levels are less sure, since its structures and spins come from semilocal functionals, and a hybrid too can misplace such a shell.", "Each charge's spin was chosen at a k-point that splits degenerate levels, and in PBEsol unless another came close there, so a higher one may be the true one. Only the nearest neighbours are listed, so longer bonds may be left out.", "In our tests on nine oxides of Zn, Cd or main-group metals, DD-RSH-CAM's gap was always wider than the measured one, by 0.7 eV on average. So this gap may be too wide, and levels may lie nearer one edge or both than is given.", "The remaining notes are on the crystal's structure and ground state.", "The gap in r²SCAN is typically 20 to 30% too narrow, by our tests."], "caution": "Some of these results are doubtful; see the notes after them.", "structure": {"cell": {"a": 7.868, "c": 24.196}, "sites": [["Si", "3a", 0, 0, 0], ["Si", "6c", 0, 0, 0.1799], ["Si", "6c", 0, 0, 0.4342], ["P", "18f", 0.0191, 0.2856, 0.9075], ["O", "3b", 0, 0, 0.5], ["O", "18f", 0.0206, 0.8188, 0.4101], ["O", "18f", 0.0647, 0.2092, 0.9593], ["O", "18f", 0.0804, 0.8742, 0.7783], ["O", "18f", 0.0828, 0.87, 0.1374]], "relaxed_in": "r²SCAN", "starting_structure": "a calculated one from the Materials Project"}, "values": {"host_band_gap_eV": 10.91, "stable_charges": [1, 0, -1, -3], "transition_levels": [{"charges": "+1/0", "above_valence_band_eV": 5.3, "below_conduction_band_eV": 5.62}, {"charges": "0/-1", "above_valence_band_eV": 7.39, "below_conduction_band_eV": 3.52}, {"charges": "-1/-3", "above_valence_band_eV": 8.67, "below_conduction_band_eV": 2.24}]}, "ground_state": {"method": "r²SCAN", "program": "our DFT code", "energy_above_hull_meV_per_atom": 0, "magnetic_order": "none"}, "notes_on_the_results": {"notes": ["Charges from +1 to −3 were calculated, in a supercell of 108 atoms whose images lie 9.3 Å apart. There, at one mean-value k-point, away from Γ, VASP relaxed 27 defect structures with PBEsol, and then, with r²SCAN, the best at each charge that the defect held. A relaxation stops, often at its first step in the second functional, once it is predicted to gain under 4 meV more in the first or 8 meV in the second, and that gain is counted. One that runs out of steps may have up to 50 meV left. The size correction (after Kumagai and Oba) uses a static permittivity of 5.0 to 5.4 by axis. Of three sites it is on the one that is lowest at a charge of +1, by 0.05 and 0.88 eV in PBEsol. Its other charges were started only there, and on another site its levels may differ.", "VASP then ran DD-RSH-CAM on five of the defect's structures and on the perfect cell, with the atoms held. Those are the states that were stable in r²SCAN or might become so, with any other spin that lay lowest in PBEsol but that neither of the two could hold, and the hybrid hasn't tested any other charge. The valence-band top is the perfect cell's highest level, moved by r²SCAN's step from its k-point to the true top, and the gap of 10.9 eV is DD-RSH-CAM's by our DFT code. DD-RSH-CAM's share of exact exchange falls from 100% at short range to 41% at long range, which is the inverse of the crystal's electronic permittivity, and is half way between at 0.3 Å.", "As the Fermi level rises through the gap, the defect's charge goes from +1 to 0, then −1, then −3. (+1/0) lies 5.30 eV above the valence-band top and 5.62 eV below the conduction-band bottom. (0/−1) lies 7.39 eV above the valence-band top and 3.52 eV below the conduction-band bottom. (−1/−3) lies 8.67 eV above the valence-band top and 2.24 eV below the conduction-band bottom. It takes more than one electron at once (negative U), and there the charge −2 lies 0.54 eV higher.", "Counting from the valence-band top, the study from r²SCAN's energies, in HSE06's gap of 7.8 eV, has (+1/0) at 4.02 eV; (0/−1) at 5.62 eV; (−1/−2) at 5.96 eV; (−2/−3) at 6.34 eV. That puts (+1/0) 3.82 eV, (0/−1) 2.23 eV, (−1/−2) 1.88 eV and (−2/−3) 1.51 eV below HSE06's conduction-band bottom.", "At a charge of +1, it has 6 O at 1.92 to 2.02 Å, where Si had 6 O at 1.74 to 1.79 Å. At a charge of 0, with one unpaired electron and 95% of the atoms' spin on one Nb, it has 6 O at 1.97 to 2.08 Å, where Si had 6 O at 1.74 to 1.79 Å. At a charge of −1, with two unpaired electrons and 96% of the atoms' spin on one Nb, it has 6 O at 2.04 to 2.15 Å, where Si had 6 O at 1.74 to 1.79 Å. At a charge of −3, with two unpaired electrons and 94% of the atoms' spin on one Nb, it has 5 O at 2.03 to 2.24 Å, where Si had 6 O at 1.74 to 1.79 Å (of which 1 O is now 2.58 Å away), and lies 0.6 Å off the site, and one O atom has moved 1.9 Å away from the defect's site.", "At a charge of −3, DD-RSH-CAM leaves a force of 1.7 eV/Å, net of any in the perfect cell, on an atom, so that state might gain up to some tenths of an eV by relaxing."]}, "run_times": {"this_property": ["Our DFT code, r²SCAN DFPT permittivity and Born charges with their ground state (36 atoms, 25 k-points, further k-points of its own for the field's response): 21 s on 16 vCPUs (AMD EPYC).", "Our DFT code, RPA@r²SCAN dielectric matrix at one q-point with its ground state (36 atoms, 1 k-point, 1,804 empty bands, 150 eV screening cutoff): 44 s on 16 vCPUs (AMD EPYC).", "Our DFT code, DD-RSH-CAM single point (36 atoms, 16 k-points): 63 s on 16 vCPUs (AMD EPYC).", "Our DFT code, DD-RSH-CAM's screened stand-in single point with band energies (36 atoms, 16 k-points, bands at 1 k-point): 82 s on 16 vCPUs (AMD EPYC).", "Our DFT code, r²SCAN single point (36 atoms, 25 k-points): 10 s on 4 vCPUs (AMD EPYC).", "Our DFT code, HSE06 single point with band energies (36 atoms, 16 k-points, bands at 1 k-point): 66 s on 16 vCPUs (AMD EPYC).", "Our DFT code, r²SCAN single point with band energies (36 atoms, 4×4×4 k-mesh, bands at 4 k-points): 8 s on 16 vCPUs (AMD EPYC).", "Our DFT code, r²SCAN DFPT Γ-point phonons, permittivity and Born charges with their ground state (36 atoms, 25 k-points, further k-points of its own for the field's response): 82 s on 16 vCPUs (AMD EPYC).", "pydefect, finite-size charge corrections, 33 runs: 2 to 3 s each on 4 vCPUs (AMD EPYC), summing to 86 s.", "Its runs, timed or not, include those on the perfect crystal, and the semilocal search for the defect's structures."]}}